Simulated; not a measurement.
{"subject": "a clean grain boundary", "material": "MgO (rock salt)", "boundary": "Σ51 (117)[1-10] symmetric tilt boundary", "method": "Plane-wave PAW DFT in our DFT code, at 0 K, without vibrations or spin–orbit coupling. The cell is a periodic bicrystal of 200 atoms, with two equivalent boundaries about 16 Å apart. r²SCAN relaxed its atoms (to 0.01 eV/Å, from a shaken start in place of the program's test for saddles) and its third vector, with the other two held at r²SCAN's bulk lattice. The boundary's energy is the bicrystal's excess over the perfect crystal, on the same k-points in the plane. The work of separation is the energy to part one boundary into two faces in 2 times its repeat, so it has no plastic work and no larger reconstruction. The faces are as the cut leaves them, and may keep part of the boundary. They may also be rough, or rebuild within that repeat as they relax. r²SCAN relaxed the faces on a coarser mesh, and their energy is on one as fine as the bicrystal's. Wherever its k-points in the plane aren't the bicrystal's, the work counts from a further single point of the bicrystal on them. The values in HSE06 and PBEsol are single points on r²SCAN's structures, scaled evenly to each method's own bulk volume. The bicrystal's mesh has 7 k-points (5 in HSE06), a Gaussian smearing of 0.01 eV is extrapolated to none, and the smooth cutoff's middle is 540 eV in r²SCAN, 510 eV in HSE06 and 510 eV in PBEsol. The search for lower electronic states was on for these energies.", "search": "Potentials only proposed the structures. 3,627 trials, many with annealing, varied the grains' slide and the boundary's number of atoms, in repeats of up to 2 coincidence cells, at the crystal's own composition. Most ran on the learned potential NEP89, and the learned potential PET-MAD ranked the best. The first two searches, which were independent, ended on the same energy. r²SCAN relaxed 7 candidates, and this is the lowest that ended soundly, or the simplest within 0.003 J/m² plus 0.7% of it. The cut is the weakest that the potential found in 662 trials, in the boundary's own repeat and a larger one. It tried flat and wavy cuts, and others from annealing which side each atom goes to, on a fitted count of broken bonds.", "lab_check": "Too few measurements could be compared to pass or fail our energies of oxides' boundaries. The mean error of r²SCAN was 0.83 J/m² for 2 loosely measured polycrystals, MgO and Al₂O₃ (45% of their size). Two or three ordered boundaries stood for each.", "our_tests": "These are of samples from all our crystals. Of 62 boundaries searched again, about three times as long and from other seeds, 4 fell by 3 to 5% in energy and no other by over 1%. In 30, grains 1.7 times as thick changed the energy by 1.3% on average (at most 6.5%), and the excess volume by 0.03 Å (10% of its mean). Relaxing 13 again, with no symmetry and the program's own tolerances and test for saddles, left 12 within 0.5%, while one grain of the other transformed. On six, VASP's r²SCAN was within 3% of our DFT code's in the work of separation, and in the energy within 4%, or 0.003 J/m² for a twin of 0.02.", "doubts": ["Its work of separation is an upper bound, as a larger repeat or a further search may find a weaker cut."], "geometry": {"relation": "The upper grain is the lower one turned by 180° about the boundary's normal.", "disorientation_deg": 22.8, "lower_grain's_directions": {"x": "[1-10]", "y": "[77-2]"}, "r²SCAN_lattice_constants_A": [4.204, 4.204, 4.204], "in_series": ["symmetric tilt about [1-10], at 22.8° (the tilt angle, which is 0° on (001))"]}, "boundary_energy_J_m2": {"r²SCAN": 2.053, "HSE06": 1.939, "PBEsol": 1.938}, "work_of_separation_J_m2": {"r²SCAN": 1.08, "HSE06": 0.95, "PBEsol": 0.99}, "agreement": "The methods agree on the sign of the boundary's energy, and span 6% of r²SCAN's value. The methods agree on the sign of the work of separation, and span 12% of r²SCAN's value.", "r²SCAN_plain_faces": {"about": "r²SCAN relaxed the perfect crystal's slab, 14 Å thick or more and in its smallest repeat, at the flat cut on this plane that the potential found weakest. Where the grains' planes differ, it's the mean of their two slabs. Those faces may be polar, and then lie far above the reconstructed ones that a real crystal would have. The work to those faces is the work of that cleaving less the boundary's energy.", "work_of_cleaving_the_perfect_crystal_J_m2": 4.29, "work_of_separation_to_those_faces_J_m2": 2.24}, "r²SCAN_form": {"about": "A bond joins unlike atoms within 2.63 Å, so any between like atoms go uncounted. An atom is disturbed if its nearest shells, of twelve or more atoms, lie, as a root mean square, over a tenth of the shortest bond from their places in either grain. A hole's radius is the distance from its middle to the nearest nucleus. Counts are for one boundary.", "excess_volume_A3_per_A2": 1.3, "repeat_in_coincidence_cells": 2, "repeat's_area_A2": 63.1, "the_boundary's_plane_is": "no mirror or glide plane", "disturbed_atoms_per_nm2": 53.9, "net_bonds_missing_per_nm2": 20.6, "bonds_cut_in_separation_per_nm2": 12.7, "shortest_distances_A": {"bicrystal": {"Mg–Mg": 2.69, "Mg–O": 1.81, "O–O": 2.75}, "bulk": {"Mg–Mg": 2.97, "Mg–O": 2.1, "O–O": 2.97}}, "roomiest_hole's_radius_A": {"bicrystal": 3.31, "bulk": 1.82}}, "r²SCAN_sites": {"about": "The 12 most disturbed of the boundary's unlike sites, and then the bulk's.", "columns": ["element", "height_over_the_boundary_A", "in_each_repeat", "bonds", "shortest_bond_A", "mean_bond_A", "voronoi_volume_A3", "bader_charge_e"], "rows": [["Mg", -0.98, 1, 4, 1.81, 1.91, 12.7, 1.71], ["O", 0.83, 1, 4, 1.81, 1.93, 14.4, -1.71], ["O", -2.16, 1, 5, 2.04, 2.08, 14.2, -1.74], ["O", -2.15, 1, 5, 2.09, 2.1, 14.3, -1.74], ["Mg", 2.1, 1, 5, 2.08, 2.09, 13.6, 1.75], ["Mg", 2.12, 1, 5, 2.04, 2.07, 13.6, 1.74], ["Mg", -2.55, 1, 5, 2.04, 2.07, 13.1, 1.74], ["Mg", -2.55, 1, 5, 2.04, 2.07, 13.1, 1.74], ["O", 2.43, 1, 5, 2.04, 2.06, 13.2, -1.73], ["O", 2.44, 1, 5, 2.05, 2.06, 13.2, -1.73], ["Mg", -1.84, 1, 5, 2.08, 2.09, 12.4, 1.74], ["Mg", -1.84, 1, 5, 2.06, 2.09, 12.3, 1.75], ["Mg", "bulk", null, 6, 2.1, 2.1, 9.3, 1.74], ["O", "bulk", null, 6, 2.1, 2.1, 9.3, -1.74]]}, "band_edges_eV": {"about": "The bicrystal's levels are of its sampled k-points alone, which can miss their extremes by tenths of an eV, and a level within about 0.05 eV of an edge can't be told from it. The grains' edges are the perfect crystal's, aligned by the potentials at the atoms in their middles, and where the grains differ, the edge nearer to midgap is taken, and their offset alone narrows the cell's gap. A level beyond its edge, or a gap wider than the crystal's, comes from that sampling or the thin grains, and means only that no level was found in the gap there.", "r²SCAN": {"gap": 3.89, "the_perfect_crystal's_gap": 5.69, "highest_filled_level_over_the_valence_edge": 0.1, "lowest_empty_level_over_the_conduction_edge": -1.66, "upper_grain's_edges_over_the_lower's": -0.04}, "HSE06": {"gap": 4.89, "the_perfect_crystal's_gap": 6.55, "highest_filled_level_over_the_valence_edge": 0.06, "lowest_empty_level_over_the_conduction_edge": -1.56, "upper_grain's_edges_over_the_lower's": -0.04}, "PBEsol": {"gap": 3.31, "the_perfect_crystal's_gap": 4.62, "highest_filled_level_over_the_valence_edge": 0.08, "lowest_empty_level_over_the_conduction_edge": -1.19, "upper_grain's_edges_over_the_lower's": -0.04}}, "r²SCAN_other_forms": [{"repeat_in_coincidence_cells": 1, "boundary_energy_J_m2": 2.231, "excess_volume_A3_per_A2": 1.28}, {"repeat_in_coincidence_cells": 1, "boundary_energy_J_m2": 2.344, "excess_volume_A3_per_A2": 1.0}], "r²SCAN_structure": {"about": "The relaxed bicrystal, in Cartesian Å. One boundary lies at z = 16.02, and the other at about 0.", "cell": [[5.945, 0.0, 0.0], [1.486, 10.614, 0.0], [-1.486, 4.869, 32.037]], "atoms": ["Mg 0.74 2.47 1.47", "O 5.24 3.79 1.55", "O 2.19 3.80 1.56", "Mg 3.72 5.13 1.66", "Mg 0.74 5.25 1.71", "O 5.20 6.67 1.93", "O 2.23 6.67 1.93", "Mg 3.71 8.05 2.33", "Mg 6.69 8.07 2.34", "O 2.23 9.51 2.65", "O 5.20 9.48 2.66", "Mg 3.76 10.87 3.05", "Mg 6.65 10.87 3.05", "O 0.74 1.70 3.22", "O 3.72 1.70 3.32", "Mg 2.31 3.26 3.52", "Mg 5.12 3.26 3.52", "O 0.74 4.72 3.84", "O 3.72 4.73 3.84", "Mg 5.20 6.15 4.10", "Mg 2.23 6.15 4.10", "O 6.69 7.60 4.40", "O 3.71 7.60 4.41", "Mg 2.23 9.04 4.73", "Mg 5.20 9.03 4.74", "O 3.71 10.49 5.05", "O 6.70 10.49 5.05", "Mg 0.74 1.36 5.33", "Mg 3.72 1.36 5.33", "O 2.23 2.82 5.59", "O 5.21 2.82 5.59", "Mg 0.74 4.28 5.87", "Mg 3.72 4.28 5.90", "O 5.20 5.73 6.19", "O 2.23 5.73 6.19", "Mg 0.74 7.17 6.49", "Mg 3.71 7.17 6.49", "O 5.20 8.63 6.79", "O 2.23 8.63 6.79", "Mg 6.69 10.09 7.09", "Mg 3.71 10.09 7.09", "O 2.23 11.55 7.38", "O 5.20 11.55 7.38", "Mg 5.20 2.40 7.67", "Mg 2.23 2.40 7.67", "O 0.74 3.85 7.96", "O 3.72 3.85 7.96", "Mg 5.21 5.31 8.26", "Mg 2.23 5.31 8.26", "O 3.72 6.76 8.56", "O 0.74 6.76 8.56", "Mg 5.20 8.21 8.85", "Mg 2.23 8.21 8.85", "O 0.74 9.67 9.14", "O 3.72 9.67 9.14", "Mg 5.20 11.14 9.43", "Mg 2.23 11.14 9.43", "O 5.20 1.99 9.73", "O 2.23 1.99 9.73", "Mg 3.72 3.44 10.03", "Mg 0.74 3.44 10.03", "O 5.20 4.88 10.32", "O 2.23 4.88 10.32", "Mg 3.72 6.33 10.61", "Mg 0.74 6.34 10.64", "O 5.21 7.80 10.92", "O 2.23 7.80 10.92", "Mg 3.72 9.26 11.18", "Mg 0.74 9.25 11.19", "O 5.21 10.74 11.46", "O 2.22 10.74 11.46", "Mg 3.72 12.20 11.77", "Mg 6.69 12.19 11.78", "O 3.72 3.02 12.11", "O 0.74 3.01 12.11", "Mg 5.20 4.47 12.41", "Mg 2.23 4.47 12.41", "O 3.72 5.89 12.67", "O 0.74 5.89 12.68", "Mg 2.31 7.36 13.00", "Mg 5.12 7.36 13.00", "O 3.72 8.91 13.19", "O 0.74 8.91 13.30", "Mg 2.27 10.35 13.47", "Mg 5.16 10.36 13.47", "O 3.72 11.75 13.86", "O 0.74 11.72 13.87", "Mg 0.74 2.54 14.18", "Mg 3.72 2.57 14.18", "O 5.20 3.95 14.59", "O 2.23 3.95 14.59", "Mg 0.74 5.36 14.80", "Mg 3.72 5.48 14.86", "O 2.19 6.82 14.96", "O 5.24 6.82 14.96", "Mg 0.74 8.14 15.04", "O 0.74 8.29 16.85", "Mg 2.14 6.86 16.95", "Mg 5.29 6.85 16.95", "O 3.72 5.51 17.10", "O 0.74 5.39 17.14", "Mg 2.23 3.98 17.40", "Mg 5.20 3.98 17.41", "O 5.20 13.21 17.74", "O 2.23 13.18 17.74", "Mg 0.74 11.77 18.12", "Mg 3.71 11.78 18.14", "O 5.17 10.39 18.45", "O 2.26 10.38 18.45", "Mg 0.74 8.97 18.62", "Mg 3.72 8.98 18.80", "O 2.29 7.41 18.94", "O 5.14 7.41 18.94", "Mg 3.72 5.94 19.25", "Mg 0.74 5.93 19.27", "O 2.23 4.50 19.53", "O 5.20 4.50 19.53", "Mg 0.74 3.05 19.84", "Mg 3.72 3.06 19.84", "O 0.74 12.23 20.17", "O 3.72 12.24 20.18", "Mg 5.21 10.78 20.47", "Mg 2.22 10.77 20.47", "O 0.74 9.29 20.74", "O 3.72 9.30 20.78", "Mg 5.20 7.84 21.03", "Mg 2.23 7.84 21.03", "O 0.74 6.38 21.30", "O 3.72 6.38 21.32", "Mg -0.75 4.93 21.62", "Mg 2.23 4.93 21.62", "O 0.74 3.48 21.92", "O 3.72 3.48 21.92", "Mg 3.72 12.64 22.22", "Mg 0.74 12.64 22.22", "O 5.20 11.18 22.52", "O 2.23 11.18 22.52", "Mg 0.74 9.71 22.81", "Mg 3.72 9.71 22.81", "O 5.20 8.26 23.10", "O 2.23 8.26 23.10", "Mg 3.72 6.81 23.39", "Mg 0.74 6.81 23.39", "O -0.74 5.35 23.68", "O 2.23 5.35 23.68", "Mg 0.74 3.89 23.98", "Mg 3.72 3.89 23.98", "O 0.74 13.05 24.28", "O 3.72 13.05 24.28", "Mg 2.23 11.59 24.57", "Mg 5.20 11.59 24.57", "O 0.74 10.13 24.87", "O 3.72 10.13 24.87", "Mg 5.20 8.68 25.16", "Mg 2.23 8.68 25.16", "O 3.72 7.23 25.45", "O 0.74 7.23 25.45", "Mg 2.23 5.77 25.74", "Mg -0.74 5.77 25.75", "O 0.74 4.31 26.03", "O 3.72 4.31 26.03", "Mg 0.74 13.46 26.33", "Mg 3.72 13.46 26.33", "O 2.23 12.00 26.63", "O 5.20 12.00 26.63", "Mg 0.75 10.56 26.93", "Mg 3.71 10.56 26.93", "O 2.23 9.10 27.23", "O 5.20 9.10 27.25", "Mg 3.72 7.64 27.52", "Mg 0.74 7.64 27.52", "O 2.23 6.18 27.77", "O -0.74 6.19 27.81", "Mg 3.72 4.71 28.08", "Mg 0.74 4.71 28.08", "O 3.71 13.86 28.37", "O 0.74 13.87 28.38", "Mg 2.23 12.43 28.71", "Mg 5.20 12.43 28.71", "O 3.71 10.98 29.02", "O 0.75 10.98 29.02", "Mg 5.20 9.55 29.29", "Mg 2.23 9.54 29.30", "O 3.66 8.08 29.61", "O 0.80 8.07 29.61", "Mg 2.23 6.50 29.76", "Mg -0.74 6.51 29.93", "O 3.69 5.10 30.10", "O 0.77 5.10 30.10", "Mg 3.72 14.31 30.41", "Mg 0.74 14.33 30.43", "O 5.20 12.91 30.81", "O 2.23 12.89 30.82", "Mg 0.74 11.51 31.15", "Mg 3.72 11.51 31.15", "O 5.20 10.10 31.41", "O 2.23 9.97 31.45", "Mg 0.65 8.63 31.60", "Mg 3.81 8.63 31.60", "O -0.74 7.19 31.70"]}, "run_times": ["search for the boundary's low forms, on the learned potential NEP89 (in LAMMPS) and the learned potential PET-MAD, 4 runs: 1,135 to 1,518 s each on 16 vCPUs (AMD EPYC, Intel Xeon).", "r²SCAN relaxation of the bulk, in our DFT code (2 atoms): 5 s on 16 vCPUs (AMD EPYC).", "r²SCAN relaxation of one form of the boundary, with single points of it and of the perfect crystal, in our DFT code, 7 runs (100 to 200 atoms): 53 to 108 s each on 16 vCPUs (AMD EPYC).", "r²SCAN single points of the bicrystal and the perfect crystal, in our DFT code (200 atoms): 481 s on 32 vCPUs (Intel Xeon).", "search for the weakest cut, on the learned potential PET-MAD, 2 runs (200 to 400 atoms): 204 to 435 s each on 16 vCPUs (AMD EPYC).", "r²SCAN relaxation and single point of the cleaved cell, in our DFT code (200 atoms): 232 s on 32 vCPUs (AMD EPYC).", "search for the weakest cut, by annealing on broken bonds and then on the learned potential PET-MAD, 2 runs (200 to 400 atoms): 256 to 1,406 s each on 16 vCPUs (Intel Xeon).", "r²SCAN relaxation and single point of the cleaved cell, in our DFT code (400 atoms): 37 s on one H100.", "r²SCAN single point of the bicrystal, on the k-points of its wider cleaved cell, in our DFT code (200 atoms): 17 s on one H100.", "HSE06 relaxation of the bulk, in our DFT code (2 atoms): 25 s on 16 vCPUs (AMD EPYC).", "HSE06 single points of the bicrystal and the perfect crystal, in our DFT code (200 atoms): 91 s on one H100.", "HSE06 single point of the cleaved cell, in our DFT code (400 atoms): 206 s on one H100.", "HSE06 single point of the bicrystal, on the k-points of its wider cleaved cell, in our DFT code (200 atoms): 71 s on one H100.", "PBEsol relaxation of the bulk, in our DFT code (2 atoms): 5 s on 16 vCPUs (AMD EPYC).", "PBEsol single points of the bicrystal and the perfect crystal, in our DFT code (200 atoms): 169 s on 16 vCPUs (Intel Xeon).", "PBEsol single point of the cleaved cell, in our DFT code (400 atoms): 26 s on one H100.", "PBEsol single point of the bicrystal, on the k-points of its wider cleaved cell, in our DFT code (200 atoms): 14 s on one H100.", "r²SCAN single points of the bicrystal and the perfect crystal, in our DFT code, 2 runs (102 atoms): 148 to 181 s each on 16 vCPUs (AMD EPYC, Intel Xeon).", "search for the perfect crystal's weakest flat cut, on the learned potential PET-MAD (48 atoms): 19 s on 8 vCPUs (AMD EPYC).", "r²SCAN relaxation and single point of the cleaved cell, in our DFT code (48 atoms): 584 s on 16 vCPUs (AMD EPYC)."]}